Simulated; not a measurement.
{"material": "amorphous HfO₂ on SiGe", "family": "amorphous insulators on silicon, germanium and other cubic channels", "design": {"channel": "SiGe", "host": "Hf", "guest": "Hf", "share": 0.4, "nitrogen": 0}, "what": "one periodic stack of amorphous HfO₂ and SiGe(001), with two interfaces", "formula": "Hf38Ge44O92Si44", "method": "A stack is periodic, with two abrupt interfaces on SiGe(001), and has no native oxide, interlayer, hydrogen or fixed charge. The insulator has just enough extra anions to take the electrons of the faces' cut bonds. The channel is an unstrained, ordered cell of eight atoms, and not a random alloy. The insulator was melted and quenched between the faces by the learned potential PET-MAD, with every mass set to 25 u, under restraints that keep the channel whole, its back bonds free of anions, the anions apart and the film unpolarised. Then r²SCAN relaxed it for up to about eight steps at one k-point, with the channel's inner planes held, and lined up the two sides by the potentials at their atoms. The insulator's edges are medians over 6 cells of the glass alone, which PET-MAD quenched and r²SCAN relaxed. They are from PBE0 with 1/ε∞ of exact exchange, in one snapshot of PET-MAD's zero-point and 300 K vibrations. The channel's edges are HSE06's at r²SCAN's lattice, with the valence edge raised as spin–orbit coupling raises r²SCAN's. The code is our DFT code, but for the channel's lattice and spin–orbit shift and the glass's ε∞, which are VASP's.", "check_against_measurements": {"summary": "This method failed its check, against internal photoemission from one group on 12 channels and photoemission from seven groups on silicon. Between channels, a change in the insulator's conduction edge over the channel's valence edge was 0.68 eV off (root mean square), where 0.5 was allowed and predicting no change gives 0.70. A change of insulator was 0.69 eV off for electrons, against 0.64, and 0.87 for holes, against 0.92. Without silica, both were about twice as far off as predicting no change. Against internal photoemission, the conduction edges of insulators other than silica lay 0.5 eV too low on silicon, on average, and 0.5 eV too high on germanium. Barriers for holes were 0.7 eV too high on average, and Al₂O₃'s and HfO₂'s on silicon 0.9 to 2.3 eV too high. Nine of the alloy channels weren't compared, SiGe among them. The channel's gap, which the barrier for electrons subtracts, is unchecked, as are the density, the permittivity and the bonds.", "properties": {}}, "caveats": ["The potential feels no long-range field, and it sets where the ions near the interface end up, and so the interface's dipole. Melting eight pairs again in r²SCAN moved their mean barriers by up to 0.7 eV, and the standard errors leave that out.", "A stack has a gap if r²SCAN gives it over 0.3 eV at its one k-point. The others are averaged in, and the mean is unsound if they are the majority.", "By our own rule, a cell is partly crystallised if its cations' strongest Bragg peak is over half a perfect crystal's. Glassy ones have 0.15 to 0.4 of it, and some lie between.", "The hybrid's gaps of these glasses can miss those of real films by about 2 eV either way. Silica's is 9.9 eV against a measured 8.9 (Afanas'ev and Stesmans, 2000)."], "this_stack": {"electron_barrier_ev": 1.678, "hole_barrier_ev": 3.673, "r2scan_gap_at_one_k_point_ev": 1.18}, "mean_of_all_stacks": {"electron_barrier_ev": 1.973, "hole_barrier_ev": 3.378, "percent_with_a_gap": 100.0}, "partly_crystallised": false, "strongest_bragg_peak_of_the_cations": 0.305, "mean_atom_of_the_channel_faces": {"bonds_to_insulator_anions": 2.125, "bonds_to_insulator_cations": 0.0, "bonds_along_the_face": 0.0, "share_with_under_four_bonds": 0.0}, "largest_force_left_ev_angstrom": 0.382, "quench_ps": 13.8, "structure_from_learned_potential": {"lattice_angstrom": [[11.106, 0.0, 0.0], [0.0, 11.106, 0.0], [0.0, 0.0, 29.793]], "sites_fractional": [["Si", 0.0221, 0.0116, 0.4596], ["Ge", 0.2265, 0.2224, 0.4612], ["Si", 0.0074, 0.4858, 0.4669], ["Ge", 0.2739, 0.7707, 0.4671], ["Si", 0.5087, 0.9877, 0.4711], ["Ge", 0.7372, 0.2319, 0.4645], ["Si", 0.5217, 0.4992, 0.4624], ["Ge", 0.7222, 0.7119, 0.4638], ["Si", 0.1185, 0.3681, 0.4166], ["Ge", 0.3873, 0.1153, 0.4223], ["Si", 0.1274, 0.8702, 0.4177], ["Ge", 0.381, 0.6186, 0.4212], ["Si", 0.6271, 0.371, 0.4157], ["Ge", 0.88, 0.1202, 0.4175], ["Si", 0.6193, 0.8675, 0.4203], ["Ge", 0.8834, 0.6142, 0.4212], ["Si", 0.9989, 0.2473, 0.3711], ["Ge", 0.2517, 0.0006, 0.3733], ["Si", 0.0015, 0.7456, 0.374], ["Ge", 0.2462, 0.5, 0.374], ["Si", 0.501, 0.2453, 0.3733], ["Ge", 0.7443, 0.9958, 0.3738], ["Si", 0.4993, 0.7467, 0.373], ["Ge", 0.7514, 0.5, 0.3722], ["Si", 0.1223, 0.125, 0.3262], ["Ge", 0.3778, 0.375, 0.3262], ["Si", 0.1223, 0.625, 0.3262], ["Ge", 0.3778, 0.875, 0.3262], ["Si", 0.6223, 0.125, 0.3262], ["Ge", 0.8778, 0.375, 0.3262], ["Si", 0.6223, 0.625, 0.3262], ["Ge", 0.8778, 0.875, 0.3262], ["Si", 0.0027, 0.0, 0.2796], ["Ge", 0.2472, 0.25, 0.2796], ["Si", 0.0027, 0.5, 0.2796], ["Ge", 0.2472, 0.75, 0.2796], ["Si", 0.5027, 0.0, 0.2796], ["Ge", 0.7472, 0.25, 0.2796], ["Si", 0.5027, 0.5, 0.2796], ["Ge", 0.7472, 0.75, 0.2796], ["Si", 0.1223, 0.375, 0.233], ["Ge", 0.3778, 0.125, 0.233], ["Si", 0.1223, 0.875, 0.233], ["Ge", 0.3778, 0.625, 0.233], ["Si", 0.6223, 0.375, 0.233], ["Ge", 0.8778, 0.125, 0.233], ["Si", 0.6223, 0.875, 0.233], ["Ge", 0.8778, 0.625, 0.233], ["Si", 0.0027, 0.25, 0.1864], ["Ge", 0.2472, 0.0, 0.1864], ["Si", 0.0027, 0.75, 0.1864], ["Ge", 0.2472, 0.5, 0.1864], ["Si", 0.5027, 0.25, 0.1864], ["Ge", 0.7472, 0.0, 0.1864], ["Si", 0.5027, 0.75, 0.1864], ["Ge", 0.7472, 0.5, 0.1864], ["Si", 0.1223, 0.125, 0.1398], ["Ge", 0.3778, 0.375, 0.1398], ["Si", 0.1223, 0.625, 0.1398], ["Ge", 0.3778, 0.875, 0.1398], ["Si", 0.6223, 0.125, 0.1398], ["Ge", 0.8778, 0.375, 0.1398], ["Si", 0.6223, 0.625, 0.1398], ["Ge", 0.8778, 0.875, 0.1398], ["Si", 0.0046, 0.0023, 0.093], ["Ge", 0.248, 0.2499, 0.0885], ["Si", 0.0075, 0.4996, 0.0926], ["Ge", 0.2489, 0.7457, 0.0903], ["Si", 0.5032, 0.0058, 0.0915], ["Ge", 0.7435, 0.252, 0.0917], ["Si", 0.4983, 0.5071, 0.0923], ["Ge", 0.7439, 0.7529, 0.0954], ["Si", 0.1163, 0.3771, 0.041], ["Ge", 0.395, 0.1376, 0.04], ["Si", 0.129, 0.8822, 0.0461], ["Ge", 0.3847, 0.6296, 0.0394], ["Si", 0.6203, 0.3877, 0.0464], ["Ge", 0.8787, 0.1275, 0.0476], ["Si", 0.6199, 0.8719, 0.0475], ["Ge", 0.8889, 0.6415, 0.0527], ["Si", 0.9793, 0.2563, 0.9971], ["Ge", 0.2888, 0.9758, 0.0002], ["Si", 0.9775, 0.785, 0.0039], ["Ge", 0.2667, 0.4847, 0.9917], ["Si", 0.4959, 0.2958, 0.9911], ["Ge", 0.7624, 0.9822, 0.0028], ["Si", 0.5104, 0.7628, 0.9927], ["Ge", 0.7428, 0.54, 0.0072], ["O", 0.1022, 0.8301, 0.6689], ["Hf", 0.1843, 0.159, 0.9152], ["Hf", 0.1275, 0.857, 0.6038], ["O", 0.763, 0.5884, 0.697], ["O", 0.787, 0.5287, 0.9463], ["O", 0.6417, 0.7854, 0.7271], ["O", 0.4739, 0.9522, 0.6165], ["O", 0.1752, 0.4246, 0.8038], ["O", 0.1062, 0.5691, 0.4924], ["O", 0.6953, 0.0182, 0.95], ["O", 0.8953, 0.0371, 0.6926], ["O", 0.0015, 0.3093, 0.679], ["O", 0.1125, 0.0798, 0.8641], ["O", 0.49, 0.1883, 0.5724], ["O", 0.2924, 0.7924, 0.8297], ["O", 0.9615, 0.1963, 0.5935], ["O", 0.3799, 0.3748, 0.9742], ["O", 0.5231, 0.2301, 0.6685], ["Hf", 0.4154, 0.7498, 0.8785], ["O", 0.4624, 0.4079, 0.4976], ["Hf", 0.0643, 0.2279, 0.7372], ["O", 0.3982, 0.5719, 0.8635], ["O", 0.0199, 0.741, 0.5646], ["O", 0.3598, 0.1914, 0.8969], ["Hf", 0.1841, 0.6567, 0.6812], ["O", 0.6175, 0.5975, 0.4811], ["Hf", 0.4083, 0.1273, 0.6325], ["Hf", 0.668, 0.9771, 0.8876], ["Hf", 0.677, 0.6536, 0.9131], ["O", 0.0493, 0.5374, 0.6659], ["O", 0.9542, 0.9471, 0.5011], ["O", 0.3048, 0.5005, 0.5687], ["O", 0.7577, 0.8452, 0.793], ["Hf", 0.1658, 0.3844, 0.6443], ["Hf", 0.4394, 0.1795, 0.8415], ["O", 0.5154, 0.6991, 0.6629], ["O", 0.3345, 0.0436, 0.8199], ["Hf", 0.3111, 0.0699, 0.7507], ["O", 0.5305, 0.8931, 0.8526], ["O", 0.3245, 0.7733, 0.6957], ["O", 0.97, 0.9465, 0.6035], ["Hf", 0.581, 0.5941, 0.7155], ["O", 0.2228, 0.5356, 0.9359], ["O", 0.4538, 0.8948, 0.756], ["O", 0.7696, 0.8006, 0.8904], ["Hf", 0.8618, 0.0793, 0.6263], ["O", 0.5871, 0.6785, 0.8507], ["O", 0.7169, 0.1887, 0.6104], ["Hf", 0.1699, 0.9412, 0.8323], ["O", 0.0244, 0.7034, 0.9627], ["O", 0.2597, 0.9591, 0.5834], ["O", 0.2526, 0.5687, 0.7473], ["O", 0.8665, 0.3193, 0.9721], ["Hf", 0.1537, 0.5996, 0.556], ["O", 0.2888, 0.2651, 0.6156], ["Hf", 0.8254, 0.675, 0.755], ["O", 0.3993, 0.3653, 0.8293], ["O", 0.5319, 0.7611, 0.9337], ["Hf", 0.6038, 0.268, 0.7393], ["O", 0.129, 0.0758, 0.7138], ["Hf", 0.7849, 0.191, 0.8197], ["Hf", 0.6469, 0.1115, 0.5511], ["Hf", 0.0828, 0.5786, 0.7879], ["O", 0.2583, 0.2695, 0.5156], ["O", 0.4397, 0.2063, 0.7622], ["O", 0.2134, 0.9184, 0.7632], ["Hf", 0.8856, 0.455, 0.6833], ["O", 0.2908, 0.5159, 0.6564], ["O", 0.128, 0.5899, 0.856], ["Hf", 0.3837, 0.3412, 0.5524], ["O", 0.0648, 0.4397, 0.583], ["O", 0.6086, 0.129, 0.8567], ["O", 0.4981, 0.4377, 0.7507], ["O", 0.6779, 0.5924, 0.7803], ["Hf", 0.5494, 0.5028, 0.8239], ["O", 0.2134, 0.3352, 0.7074], ["Hf", 0.4391, 0.573, 0.6169], ["O", 0.1118, 0.7272, 0.7462], ["Hf", 0.2478, 0.4494, 0.8693], ["O", 0.5927, 0.281, 0.9504], ["O", 0.4092, 0.873, 0.991], ["O", 0.243, 0.0104, 0.9464], ["O", 0.6492, 0.9752, 0.6766], ["O", 0.7644, 0.9863, 0.5743], ["O", 0.9263, 0.2195, 0.7789], ["Hf", 0.755, 0.9573, 0.7267], ["O", 0.0069, 0.9363, 0.7951], ["Hf", 0.4038, 0.8654, 0.5581], ["O", 0.5279, 0.4287, 0.5872], ["O", 0.821, 0.2801, 0.8744], ["Hf", 0.495, 0.8744, 0.6825], ["O", 0.636, 0.6507, 0.9841], ["O", 0.5367, 0.9708, 0.5273], ["O", 0.2157, 0.2133, 0.7757], ["Hf", 0.9102, 0.3468, 0.5663], ["O", 0.8129, 0.4224, 0.6169], ["O", 0.9336, 0.6861, 0.8105], ["Hf", 0.315, 0.377, 0.7621], ["O", 0.5483, 0.4818, 0.6655], ["O", 0.6577, 0.3249, 0.8005], ["Hf", 0.5808, 0.7972, 0.795], ["Hf", 0.135, 0.6938, 0.9125], ["O", 0.8866, 0.8208, 0.7212], ["O", 0.1176, 0.11, 0.4767], ["Hf", 0.637, 0.3458, 0.6338], ["Hf", 0.8816, 0.8577, 0.5489], ["O", 0.1536, 0.3281, 0.8957], ["O", 0.4671, 0.6601, 0.7737], ["O", 0.2151, 0.6966, 0.6126], ["O", 0.6262, 0.113, 0.4797], ["O", 0.2844, 0.7746, 0.9205], ["O", 0.7321, 0.3407, 0.6966], ["O", 0.3753, 0.0325, 0.6884], ["O", 0.2504, 0.7475, 0.5266], ["O", 0.8162, 0.0188, 0.852], ["O", 0.6959, 0.1115, 0.7591], ["O", 0.0664, 0.1791, 0.9661], ["Hf", 0.899, 0.8506, 0.8419], ["Hf", 0.3109, 0.754, 0.762], ["O", 0.3878, 0.8839, 0.4835], ["O", 0.4648, 0.7095, 0.5751], ["O", 0.9287, 0.4073, 0.502], ["O", 0.7618, 0.2473, 0.5256], ["O", 0.061, 0.8303, 0.8729], ["O", 0.7664, 0.758, 0.5177], ["Hf", 0.7427, 0.3545, 0.9246], ["Hf", 0.0475, 0.9107, 0.7263], ["O", 0.6462, 0.4804, 0.8823], ["O", 0.9439, 0.5204, 0.7485], ["O", 0.8745, 0.8743, 0.9842]]}, "structure_after_r2scan": {"lattice_angstrom": [[11.106, 0.0, 0.0], [0.0, 11.106, 0.0], [0.0, 0.0, 29.793]], "sites_fractional": [["Si", 0.0205, 0.012, 0.4605], ["Ge", 0.2222, 0.2218, 0.4629], ["Si", 0.0048, 0.4841, 0.4678], ["Ge", 0.2723, 0.7701, 0.467], ["Si", 0.5064, 0.9871, 0.472], ["Ge", 0.7347, 0.2311, 0.4653], ["Si", 0.5195, 0.499, 0.4632], ["Ge", 0.7189, 0.7111, 0.4649], ["Si", 0.1168, 0.3662, 0.4178], ["Ge", 0.3846, 0.1174, 0.4242], ["Si", 0.1251, 0.8695, 0.4188], ["Ge", 0.3785, 0.6183, 0.4218], ["Si", 0.6251, 0.3699, 0.4169], ["Ge", 0.8785, 0.1214, 0.4184], ["Si", 0.618, 0.8662, 0.4215], ["Ge", 0.881, 0.6149, 0.4226], ["Si", 0.9977, 0.2472, 0.371], ["Ge", 0.2509, 0.9999, 0.3737], ["Si", 0.0001, 0.7449, 0.374], ["Ge", 0.2446, 0.4982, 0.374], ["Si", 0.4997, 0.2446, 0.3735], ["Ge", 0.743, 0.9946, 0.374], ["Si", 0.4981, 0.7465, 0.3731], ["Ge", 0.7504, 0.4985, 0.3725], ["Si", 0.1223, 0.125, 0.3262], ["Ge", 0.3778, 0.375, 0.3262], ["Si", 0.1223, 0.625, 0.3262], ["Ge", 0.3778, 0.875, 0.3262], ["Si", 0.6223, 0.125, 0.3262], ["Ge", 0.8778, 0.375, 0.3262], ["Si", 0.6223, 0.625, 0.3262], ["Ge", 0.8778, 0.875, 0.3262], ["Si", 0.0027, 0.0, 0.2796], ["Ge", 0.2472, 0.25, 0.2796], ["Si", 0.0027, 0.5, 0.2796], ["Ge", 0.2472, 0.75, 0.2796], ["Si", 0.5027, 0.0, 0.2796], ["Ge", 0.7472, 0.25, 0.2796], ["Si", 0.5027, 0.5, 0.2796], ["Ge", 0.7472, 0.75, 0.2796], ["Si", 0.1223, 0.375, 0.233], ["Ge", 0.3778, 0.125, 0.233], ["Si", 0.1223, 0.875, 0.233], ["Ge", 0.3778, 0.625, 0.233], ["Si", 0.6223, 0.375, 0.233], ["Ge", 0.8778, 0.125, 0.233], ["Si", 0.6223, 0.875, 0.233], ["Ge", 0.8778, 0.625, 0.233], ["Si", 0.0027, 0.25, 0.1864], ["Ge", 0.2472, 0.0, 0.1864], ["Si", 0.0027, 0.75, 0.1864], ["Ge", 0.2472, 0.5, 0.1864], ["Si", 0.5027, 0.25, 0.1864], ["Ge", 0.7472, 0.0, 0.1864], ["Si", 0.5027, 0.75, 0.1864], ["Ge", 0.7472, 0.5, 0.1864], ["Si", 0.1223, 0.125, 0.1398], ["Ge", 0.3778, 0.375, 0.1398], ["Si", 0.1223, 0.625, 0.1398], ["Ge", 0.3778, 0.875, 0.1398], ["Si", 0.6223, 0.125, 0.1398], ["Ge", 0.8778, 0.375, 0.1398], ["Si", 0.6223, 0.625, 0.1398], ["Ge", 0.8778, 0.875, 0.1398], ["Si", 0.0039, 0.002, 0.0929], ["Ge", 0.2465, 0.2507, 0.0896], ["Si", 0.0056, 0.5004, 0.0936], ["Ge", 0.2458, 0.7499, 0.09], ["Si", 0.5019, 0.0056, 0.0923], ["Ge", 0.7428, 0.2524, 0.093], ["Si", 0.4963, 0.509, 0.0928], ["Ge", 0.7434, 0.753, 0.0961], ["Si", 0.1114, 0.3751, 0.0426], ["Ge", 0.3923, 0.1375, 0.0417], ["Si", 0.1281, 0.8861, 0.0434], ["Ge", 0.38, 0.6317, 0.0399], ["Si", 0.6214, 0.3894, 0.0482], ["Ge", 0.8732, 0.1247, 0.0484], ["Si", 0.6173, 0.8709, 0.0487], ["Ge", 0.8884, 0.641, 0.0532], ["Si", 0.9722, 0.2567, 1.0], ["Ge", 0.2875, 0.9856, 0.9971], ["Si", 0.9758, 0.7827, 0.0043], ["Ge", 0.2624, 0.4806, 0.9958], ["Si", 0.4938, 0.2946, 0.9964], ["Ge", 0.7588, 0.9778, 0.0042], ["Si", 0.5032, 0.7658, 0.9949], ["Ge", 0.74, 0.5427, 0.0092], ["O", 0.0992, 0.8465, 0.6714], ["Hf", 0.1603, 0.1722, 0.9139], ["Hf", 0.1173, 0.8626, 0.6049], ["O", 0.7573, 0.5941, 0.6993], ["O", 0.7803, 0.5292, 0.9481], ["O", 0.6331, 0.791, 0.7293], ["O", 0.461, 0.9561, 0.6193], ["O", 0.1334, 0.408, 0.7911], ["O", 0.1032, 0.5664, 0.4943], ["O", 0.6883, 0.0158, 0.9521], ["O", 0.8889, 0.0359, 0.6938], ["O", 0.0094, 0.3243, 0.6909], ["O", 0.0894, 0.0743, 0.8676], ["O", 0.4833, 0.1917, 0.5749], ["O", 0.2811, 0.7892, 0.833], ["O", 0.9555, 0.2036, 0.6003], ["O", 0.377, 0.3723, 0.9797], ["O", 0.52, 0.237, 0.6717], ["Hf", 0.4047, 0.7438, 0.8814], ["O", 0.4583, 0.4122, 0.4998], ["Hf", 0.0731, 0.2553, 0.7522], ["O", 0.3914, 0.5667, 0.869], ["O", 0.014, 0.7455, 0.5652], ["O", 0.3211, 0.2532, 0.8902], ["Hf", 0.1744, 0.6686, 0.6818], ["O", 0.6152, 0.5963, 0.483], ["Hf", 0.4043, 0.1364, 0.6355], ["Hf", 0.6499, 0.9853, 0.8898], ["Hf", 0.6694, 0.6538, 0.9158], ["O", 0.0443, 0.545, 0.6684], ["O", 0.9473, 0.9496, 0.5016], ["O", 0.2993, 0.5043, 0.5726], ["O", 0.7496, 0.8453, 0.796], ["Hf", 0.1641, 0.3886, 0.6498], ["Hf", 0.4181, 0.1886, 0.8387], ["O", 0.5055, 0.7046, 0.6655], ["O", 0.3198, 0.0425, 0.8276], ["Hf", 0.306, 0.0697, 0.7542], ["O", 0.521, 0.8894, 0.8556], ["O", 0.317, 0.778, 0.6988], ["O", 0.9606, 0.9502, 0.6047], ["Hf", 0.5772, 0.6002, 0.7164], ["O", 0.2201, 0.5209, 0.9379], ["O", 0.444, 0.8988, 0.7595], ["O", 0.7602, 0.7999, 0.8933], ["Hf", 0.8526, 0.081, 0.6281], ["O", 0.5779, 0.6773, 0.8533], ["O", 0.7089, 0.1913, 0.6122], ["Hf", 0.1579, 0.9388, 0.8361], ["O", 0.0222, 0.6978, 0.9637], ["O", 0.2495, 0.9581, 0.5822], ["O", 0.2486, 0.5731, 0.7546], ["O", 0.8589, 0.321, 0.9755], ["Hf", 0.1473, 0.6021, 0.5573], ["O", 0.2842, 0.2712, 0.6181], ["Hf", 0.8182, 0.6788, 0.7579], ["O", 0.3933, 0.3796, 0.8241], ["O", 0.5199, 0.7543, 0.9365], ["Hf", 0.6029, 0.2666, 0.7414], ["O", 0.1211, 0.0921, 0.7281], ["Hf", 0.7807, 0.1938, 0.8226], ["Hf", 0.6402, 0.115, 0.5522], ["Hf", 0.0728, 0.5799, 0.7901], ["O", 0.253, 0.2742, 0.5171], ["O", 0.4566, 0.1829, 0.7679], ["O", 0.2057, 0.9197, 0.767], ["Hf", 0.8812, 0.4587, 0.6865], ["O", 0.2861, 0.5249, 0.6614], ["O", 0.1325, 0.5757, 0.8551], ["Hf", 0.3779, 0.3454, 0.554], ["O", 0.061, 0.4423, 0.5867], ["O", 0.578, 0.1344, 0.8623], ["O", 0.4973, 0.4375, 0.7483], ["O", 0.6695, 0.5978, 0.7827], ["Hf", 0.5461, 0.5038, 0.8267], ["O", 0.2346, 0.3233, 0.7076], ["Hf", 0.4345, 0.5761, 0.6185], ["O", 0.1046, 0.7296, 0.7473], ["Hf", 0.2463, 0.4278, 0.8763], ["O", 0.5846, 0.2758, 0.9539], ["O", 0.4071, 0.8803, 0.9904], ["O", 0.2606, 0.0394, 0.9427], ["O", 0.6384, 0.9832, 0.68], ["O", 0.7562, 0.9895, 0.5753], ["O", 0.9265, 0.2228, 0.7873], ["Hf", 0.7481, 0.9593, 0.7286], ["O", 0.9969, 0.9341, 0.7987], ["Hf", 0.3949, 0.8675, 0.5585], ["O", 0.5229, 0.4303, 0.5891], ["O", 0.8082, 0.2743, 0.8795], ["Hf", 0.4841, 0.8799, 0.684], ["O", 0.6341, 0.6548, 0.9866], ["O", 0.5274, 0.9761, 0.5288], ["O", 0.2418, 0.2235, 0.7836], ["Hf", 0.9091, 0.3507, 0.5688], ["O", 0.8107, 0.4262, 0.6193], ["O", 0.9238, 0.6862, 0.8146], ["Hf", 0.3143, 0.397, 0.7602], ["O", 0.5502, 0.4904, 0.6654], ["O", 0.6548, 0.3288, 0.8024], ["Hf", 0.5727, 0.7981, 0.7978], ["Hf", 0.1278, 0.6805, 0.9122], ["O", 0.8812, 0.8248, 0.7247], ["O", 0.1172, 0.1068, 0.4801], ["Hf", 0.6354, 0.351, 0.6353], ["Hf", 0.8744, 0.8616, 0.5494], ["O", 0.107, 0.3366, 0.8929], ["O", 0.4598, 0.6622, 0.7759], ["O", 0.203, 0.7021, 0.6145], ["O", 0.624, 0.1115, 0.4812], ["O", 0.272, 0.7662, 0.9239], ["O", 0.7314, 0.3427, 0.6985], ["O", 0.3648, 0.0395, 0.691], ["O", 0.2495, 0.7439, 0.5268], ["O", 0.7974, 0.0213, 0.8537], ["O", 0.7012, 0.1141, 0.762], ["O", 0.0569, 0.1778, 0.9679], ["Hf", 0.8874, 0.8509, 0.8458], ["Hf", 0.3031, 0.7571, 0.7651], ["O", 0.3848, 0.884, 0.4847], ["O", 0.4583, 0.7144, 0.5781], ["O", 0.9273, 0.4083, 0.5043], ["O", 0.7584, 0.2473, 0.5268], ["O", 0.0516, 0.8229, 0.8759], ["O", 0.7614, 0.7589, 0.5192], ["Hf", 0.7327, 0.3542, 0.9285], ["Hf", 0.0391, 0.9214, 0.7296], ["O", 0.6373, 0.4781, 0.8852], ["O", 0.931, 0.5269, 0.7505], ["O", 0.8718, 0.8718, 0.9851]]}, "definitions": "The barrier for holes is the channel's valence edge less the insulator's, and that for electrons is the insulator's conduction edge less the channel's. By our own rule, the glass's valence edge passes over one filled level for every 20 anions, which in oxides usually puts it 0.2 to 0.7 eV under the highest, and with nitrogen can put it further. Its conduction edge passes over up to as many empty levels that are spread over fewer than ten atoms.", "run_times": ["r²SCAN and HSE06 on the channel's crystal in our DFT code (8 atoms): 40 s on 16 vCPUs (AMD EPYC).", "melt, quench and vibrations of the glass with PET-MAD, 6 runs (99 atoms): 858 to 1,550 s each on 4 vCPUs (AMD EPYC, Intel Xeon).", "r²SCAN relaxation of the glass in our DFT code, 6 runs (99 atoms): 121 to 575 s each on 16 vCPUs (AMD EPYC, Intel Xeon).", "levels of the glass in our DFT code, once with HSE06 and twice with dielectric-dependent PBE0, 6 runs (99 atoms): 457 to 883 s each on 16 vCPUs (AMD EPYC, Intel Xeon).", "melt and quench of the insulator on the channel with PET-MAD, 10 runs (218 atoms): 521 to 1,100 s each on 16 vCPUs (AMD EPYC, Intel Xeon).", "r²SCAN relaxation of the stack in our DFT code, 10 runs (218 atoms): 183 to 471 s each on 16 vCPUs (AMD EPYC, Intel Xeon)."]}